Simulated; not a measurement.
{"formula": "Mg5Pt4Cu", "space_group": "P4/mmm", "property": "plasma frequency and Fermi velocity", "method": {"name": "r²SCAN", "program": "The DFT code and BoltzTraP2 26.3.1", "known_error": "In our tests on 28 metals, its plasma frequencies missed the measured ones by 13% in the median and were mostly too high, most of all in the magnets Fe and FeSn, at 1.7 and 2.6 times the measured."}, "notes": ["BoltzTraP2 interpolated the bands from 344 irreducible k-points. The sums over the Fermi surface are at 300 K, without spin–orbit coupling. The plasma frequency is Drude's, unscreened. All electrons are taken to have one mean free path λ, which isn't calculated. Correlations that make electrons heavier are left out."], "structure": {"cell": {"a": 3.002, "c": 17.064}, "sites": [["Mg", "1a", 0, 0, 0], ["Mg", "2g", 0, 0, 0.2017], ["Mg", "2g", 0, 0, 0.4014], ["Pt", "2h", 0.5, 0.5, 0.1012], ["Pt", "2h", 0.5, 0.5, 0.3032], ["Cu", "1d", 0.5, 0.5, 0.5]], "relaxed_in": "r²SCAN", "starting_structure": "a calculated one from the Alexandria database"}, "values": {"plasma_frequency_eV": 6.42, "rms_fermi_velocity_1e5_m_per_s": 10.3, "resistivity_times_mean_free_path_1e-16_ohm_m2": 13.1, "lowest_plasma_frequency_eV": 5.98, "highest_plasma_frequency_eV": 7.22, "resistivity_times_mean_free_path_along_best_axis_1e-16_ohm_m2": 11.2, "resistivity_times_mean_free_path_along_worst_axis_1e-16_ohm_m2": 14.4}, "ground_state": {"method": "r²SCAN", "program": "dft", "energy_above_hull_meV_per_atom": 36, "magnetic_order": "none"}, "notes_on_the_results": {"notes": ["The plasma frequency is 5.98 eV in the ab plane and 7.22 along c, with a root mean square of 6.42. On their own k-mesh, these sums have 0.23 states per eV and atom at the Fermi level.", "The resistivity times λ is 14.4 × 10⁻¹⁶ Ω m² in the ab plane and 11.2 along c, with a harmonic mean of 13.1."]}, "run_times": {"this_property": ["r²SCAN single point with band energies (10 atoms, 324 k-points, bands at 63 k-points): 19 s on 4 vCPUs (AMD EPYC).", "r²SCAN single point with band energies, 4 runs (10 atoms, 324 k-points): from 9 s (bands at 156 k-points) to 21 s (bands at 320 k-points) on 16 vCPUs, summing to 58 s.", "BoltzTraP2, band interpolation and Boltzmann transport, 3 runs (10 atoms, 12 bands): from 17 s (156 irreducible k-points) to 18 s (63 irreducible k-points) on 4 vCPUs (AMD EPYC), summing to 52 s.", "Together these used 20 vCPU-minutes."]}}